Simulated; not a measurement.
{"formula": "C14H18Cl2N2Pd", "space_group": "P-1", "property": "refractive index and optical absorption", "method": {"name": "r²SCAN+rVV10 by independent particles, moved to HSE06's gap, without excitons, local fields, phonons or spin–orbit coupling", "program": "dft", "known_error": "In our tests on three crystals of molecules or rare-gas atoms the refractive index was 6 to 9% too high, partly because their relaxed cells are denser than the measured ones."}, "notes": ["If this gap lies between the filled and the empty d levels of Pd, excitations within that shell can absorb light far below it.", "The onsets rest on HSE06's gap, which is too narrow in such crystals, and leave out excitons, which lower a real edge and so take back much of that error, or reverse it. In our two tests, that gap lay 0.3 and 0.4 eV above the measured edge of absorption.", "Coordinates of k are in the reciprocal axes of the conventional cell.", "The remaining notes are on the crystal's structure and ground state.", "In a crystal of molecules, the gap in r²SCAN+rVV10 was typically 35 to 45% narrower than by G₀W₀ in our tests."], "caution": "Some of these results are doubtful; see the notes after them.", "structure": {"cell": {"a": 7.21, "b": 7.012, "c": 8.383, "alpha": 98.19, "beta": 114.31, "gamma": 104.06}, "sites": [["N", "2i", 0.1715, 0.1453, 0.8868], ["H", "2i", 0.1185, 0.3165, 0.5234], ["H", "2i", 0.204, 0.6314, 0.5042], ["H", "2i", 0.2021, 0.7868, 0.2521], ["H", "2i", 0.2352, 1.0243, 0.3792], ["H", "2i", 0.2335, 0.8682, 0.6348], ["H", "2i", 0.3093, 0.6803, 0.0229], ["H", "2i", 0.4406, 0.842, 0.5816], ["H", "2i", 0.4528, 0.1512, 0.0988], ["H", "2i", 0.4826, 0.5951, 0.3195], ["Pd", "1a", 0, 0, 0], ["C", "2i", 0.0743, 0.1923, 0.7291], ["C", "2i", 0.1657, 0.8593, 0.3552], ["C", "2i", 0.1978, 0.2843, 0.6523], ["C", "2i", 0.2659, 0.7967, 0.5291], ["C", "2i", 0.3865, 0.1906, 0.9714], ["C", "2i", 0.42, 0.3302, 0.7384], ["C", "2i", 0.4828, 0.7166, 0.0981], ["Cl", "2i", 0.0757, 0.312, 0.1919]], "relaxed_in": "r²SCAN+rVV10", "starting_structure": "a measured one from the Crystallography Open Database"}, "values": {"refractive_index_at_long_wavelengths": 1.77, "electronic_permittivity": 3.15, "refractive_index_at_589_nm": 1.81, "refractive_index_at_589_nm_by_polarisation": {"at 27° from b": 1.69, "at 51° from c": 1.83, "at 38° from a": 1.9}, "birefringence_at_long_wavelengths": 0.191, "birefringence_at_589_nm": 0.208, "abbe_number": 29, "onset_of_direct_absorption_at_1_per_μm_eV": 4.46, "onset_above_band_gap_eV": 0.35, "onset_of_direct_absorption_at_10_per_μm_eV": 5.3, "direct_absorption_at_589_nm_per_μm": 0, "efficiency_of_an_ideal_solar_cell_0.5_μm_thick_by_direct_absorption_percent": 0.0}, "ground_state": {"method": "r²SCAN+rVV10", "program": "dft", "energy_above_hull_meV_per_atom": 161, "magnetic_order": "none"}, "notes_on_the_results": {"notes": ["Every transition is moved up by 1.32 eV, which makes the least direct gap 4.11 eV, as in HSE06. That is also its band gap.", "The transition across r²SCAN+rVV10's least direct gap, at the zone-boundary point k = (−0.5, 0.5, 0.5), is forbidden or nearly so: its Kane energy 2|p|²/m is under 0.01 eV. The first transition at that point whose mean Kane energy is 1 eV or more lies 1.39 eV higher.", "Direct absorption that is under 1 per μm, but can still matter in a thick piece, begins at the least direct gap of 4.11 eV.", "Some polarisation reaches 1 per μm at 4.13 eV, but from 4.24 to 4.43 eV none does, and only at 4.93 eV do they all. The first polarisation lies at 31° from c and the last at 44° from b, 75° apart. In between, the strongest absorption falls back to 0.24 per μm, at 4.29 eV.", "Up to 11 eV, the mean ε₂, smoothed by 0.1 eV, has peaks of 6.3 at 6.0 eV, 6.0 at 6.6 eV, 2.1 at 8.0 eV and 1.2 at 8.8 eV.", "A weaker band lies below the main absorption, and the onset at 1 per μm may be either's.", "The remaining notes are on the crystal's structure and ground state.", "Its volume ends 7% smaller and its cell's b ends 7% shorter than in the measured structure from which it began. The calculation leaves out thermal and zero-point expansion."]}, "run_times": {"this_property": ["HSE06 single point with band energies (37 atoms, 36 k-points, bands at 7 k-points): 30 s on 16 vCPUs (AMD EPYC).", "r²SCAN+rVV10 single point with independent-particle optics (37 atoms, 48 k-points, 152 bands, k·p interpolation between the k-points): 56 s on 16 vCPUs (Intel Xeon).", "r²SCAN+rVV10 single point with independent-particle optics (37 atoms, 48 k-points, 1 k-point for the optics, 57 empty bands): 25 s on 16 vCPUs (Intel Xeon).", "Together these used 30 vCPU-minutes."]}}